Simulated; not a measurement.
{"title": "A matched pair for the selective deposition of Ru: Ru(EtCp)₂, with Si(nPr)(OMe)₃ as the inhibitor, on Ru(0001) and on Ta₂O₅", "precursor": "Ru(EtCp)₂ [bis(ethylcyclopentadienyl)ruthenium]", "inhibitor": "Si(nPr)(OMe)₃ [trimethoxy(propyl)silane]", "co-reactant": "H₂ [hydrogen]", "series": ["Selective deposition: Ru(EtCp)₂ [bis(ethylcyclopentadienyl)ruthenium], after each inhibitor, on two surfaces. The first is bare Ru(0001), and the second is amorphous Ta₂O₅ with 4.7 OH per nm²", "Selective deposition: Ru(EtCp)₂ [bis(ethylcyclopentadienyl)ruthenium], after Si(nPr)(OMe)₃ [trimethoxy(propyl)silane], on two surfaces. The first is bare Ru(0001), and the second is each member in turn"], "method": "Plane-wave PAW DFT, on periodic slabs. Learned potentials quenched any glass and proposed the poses and paths, and r²SCAN+rVV10 refined the lowest, so it gives the structures, bond lengths and charges. The other functionals' energies are single points on those structures, with hybrids only where the slab has a gap. A lower pose or path may exist, and only a few sorts of first reaction were searched. On a layer those were up to three sorts at what is left of the surface, and one attack on the inhibitor.", "known_errors": "Such calculations failed our test of whether they predict a measured selectivity. A kinetic rule, which we fixed beforehand, turned their energies into a call of growth on one surface, on the other, or with no selectivity. It was right for 22 of 50 published cases (44%), where always saying “no selectivity” is right for 25. Of the 25 selective cases it got 6 and had 3 backwards, and it called 9 of the other 25 selective. Where all the functionals agreed it was right for 19 of 38. On 24 further cases it got 11, as does that same guess. This tests the slabs, the energies and that rule together, and says nothing of any one energy's accuracy. The simpler comparisons of rates that are given here weren't tested themselves, and neither they nor the methods' agreement should be read as a forecast of whether or where a film grows. Each surface is one small, ideal patch, which is taken to stay as it is. A rate is that of the most reactive site that was found, however scarce, so a face with few such sites can seem as reactive as one with many. Steps, grain boundaries, dirt, later reactions, the precursor's decomposition in the gas and the growth of nuclei are left out, so a ratio of first steps' rates isn't a film's selectivity. This method's transition states missed our check against measurements: r²SCAN+rVV10 put 18 of 19, mostly of small molecules on silicon and metals, lower against the gas than experiments do, and was off by 0.38 eV on average (76% of their mean size, or 3.7 decades in a rate at 250 °C), and rev-vdW-DF2 by 0.30 eV (59%). A second check judged r²SCAN+rVV10's mean errors by pass marks that we fixed beforehand. Its measurements are mostly of small molecules, and its desorptions mostly of weakly bound ones, near 200 K. The 55 free-energy barriers to desorption from metals were 22% off, mostly too high, which passes, but is no better than guessing one value for all (rev-vdW-DF2 was 30% off, mostly too low, and misses). Without Au and Ag r²SCAN+rVV10's error is 32%, which would miss. The 31 on bare oxides and graphite were 18% off, which passes (rev-vdW-DF2 was 29% off, and misses). The 20 prefactors of desorption were 1.5 decades off, mostly too high, which only just passes, but is no better than guessing one value for all. The 16 free-energy barriers to a first reaction on metals were 26% off, mostly too low, which misses (rev-vdW-DF2 was 26% off, mostly too low, and misses). The 14 free-energy barriers to a layer's decomposition on metals were 51% off, mostly too high, which misses, and is no better than guessing one value for all (rev-vdW-DF2 was 50% off, and misses). The worst was four times too high, in a perfect layer that left its fragments no free site, and 3 more layers gave no value. The 10 chances that a precursor reacts at a collision were 4.2 decades off, too high in 8, which misses, and is no better than guessing one value for all (rev-vdW-DF2 was 4.0 decades off, too high in 8, and misses). About half of those references are our estimates from the dose that saturates a face, whereas the calculation is for its best site. The 12 chances that H₂ or CH₄ reacts at a collision with a metal were 1.6 decades off, too high in 12, which passes (rev-vdW-DF2 was 1.0 decades off, too high in 10, and passes). The 43 full layers' densities were 27% off, which misses. On metals the outcome was right for 42 of 43 molecules that react on heating, and 18 of 27 that leave whole, which misses. Another 5 of its slowest cases hadn't ended. No rate was checked for a precursor of Mo, Ru or Hf, on a native oxide, or for any precursor on a layer. The Ta₂O₅ slab isn't in its lowest form. The values here count from the slab as it was prepared, unless they say otherwise.", "definitions": "Energies are electronic ones, in eV, with no zero-point term. A binding energy, a top and a reaction energy count from the surface and the molecule apart, and are negative where they lie lower. A reaction's top is its highest saddle, or what stands in for one, and its products may lie higher still. Its barrier is that top above the whole molecule's bound state, as it's given. No barrier was searched between that state and the gas or a path's start, so the desorption barrier is taken as the binding's size. A reaction's values are those of the site where its path was followed, and its product may lie lower at another. A table of the fastest reaction's rates takes each method's own fastest at each temperature. But on a layer each reaction's way in from the gas was followed too, and gives the top where it's the harder step. A layer's loss counts from the intact layer, with any co-reactant apart. It's that of one of the better-held molecules, so a weaker one may go sooner, and the last ones later. A method that has no value for it is given r²SCAN+rVV10's in the fates. Those and the uptakes are a freshly dosed layer's, before any co-reactant. A star marks what is bound to the surface, and ·H a molecule or ligand that has taken up a hydrogen.", "rates": {"about": "Rates are by transition-state theory, from each named method's energies on r²SCAN+rVV10's structures, with a value for each temperature. The spread is the range of the methods' logarithms. rev-vdW-DF2 and optB88-vdW are close kin, so their agreement shows little. Gases are ideal, with their translation, rigid rotation, symmetry number and spin. Calculated vibrations are r²SCAN+rVV10's harmonic ones, of the whole molecule and of the surface's light atoms that it engages. A small imaginary one counts as real, and any under 50 cm⁻¹ is raised to that. Estimated vibrations come from a rule of ours, which turns a gas's rigid motions into soft vibrations and is fitted to calculated ones, so their prefactors are only typical ones. On 919 calculated states, most of them outside that fit, it misses the free energy's thermal part by 12% on average (about 13-fold in a rate at 280 °C), and by far more with bulky ligands, so it's shifted to match a like calculated state where there is one. For a bulky precursor that is bonded or reacting on an insulator's layer, that shift instead comes from fits of ours to how tightly its structure is held, made on about 4,000 calculated states. With each face left out in turn, they miss those states' thermal part by 5% on average (about threefold in a rate at 250 °C). They're less sure in the most crowded states, and at a top that is no saddle. On a conductor's layer the same fits are used, and are less sure, since they were made on insulators. They're corrected there by half of their mean miss on the clean face, for that precursor or else for others. Every site is taken to cover 0.2 nm², to match the calculated one, to ignore its neighbours and to trap each molecule that strikes it while it's empty. Desorption follows from that by detailed balance. “At once” marks a constant over kT/h, about 10¹³ s⁻¹, where this theory fails and no spread is given. A reaction's rate is how fast an unreacted site is converted for good, if that were its only reaction. A product can fall back until its by-product leaves, or until a further step uses it up, which is assumed to take a second. Only the time that a site spends unreacted is counted, so a rate can exceed that step's. A layer's group that leaves as a molecule counts as lost only once it's in the gas. An H atom that splits off an arriving molecule on a metal is assumed not to return. The rate includes the wait for a molecule, so it can't exceed the collisions, and methods that all reach that limit may still differ on the barrier. Tunnelling, other conformers and a weakly bound molecule's free gliding are left out, so the spread isn't the whole error. These are single steps on an ideal face, and not rates of growth.", "celsius": [150, 250, 350], "pressures_Pa": {"precursor": 10, "inhibitor": 100, "co-reactant": 100}}, "surfaces": {"Ru(0001)": {"is": "bare Ru(0001)", "work_function_eV": {"r²SCAN+rVV10": 5.15}}, "Ta₂O₅": {"is": "amorphous Ta₂O₅ with 4.7 OH per nm²", "note": "This is one patch of 1.3 nm² of one glass, whose sites differ from each other and from other patches'.", "slab's_band_edges_from_the_vacuum_eV": {"r²SCAN+rVV10": {"highest_filled": -6.63, "lowest_empty": -2.87}, "HSE06-D3(BJ)": {"highest_filled": -7.41, "lowest_empty": -2.54}}}}, "precursor_on_the_clean_surfaces": {"Ru(0001)": {"doubts": ["Some of these results are doubtful; see the notes after them."], "whole_molecule": {"shortest_distances_Å": {"its Ru to the face's Ru": 2.56, "its C to the face's Ru": 2.14}, "its_most_stretched_bond": "Ru–C, by 114%", "bader_charge_of_the_bound_molecule_e": -0.38, "binding_energy_eV": {"r²SCAN+rVV10": -3.15, "rev-vdW-DF2": -2.7, "optB88-vdW": -2.62, "spread": "0.53 eV (17%)"}, "vibrations": "calculated", "desorption": {"log10_prefactor_per_second_at_250_C": 18.1, "log10_rate_constant_per_second": {"r²SCAN+rVV10": [-20.3, -13.0, -8.0], "rev-vdW-DF2": [-15.0, -8.6, -4.3], "optB88-vdW": [-14.0, -7.9, -3.7], "spread": [6.3, 5.1, 4.3]}}}, "fastest_reaction_by_r²SCAN+rVV10_at_250_C": {"equation": "Ru(EtCp)₂ → C₁₄H₁₇Ru* + H*, by C–H scission", "doubts": ["Its top is the highest structure on the lowest way through all that DFT's search calculated, and may be no true saddle.", "Some of these results are doubtful; see the notes after them."], "sort": "scission of one of its C–H bonds", "lengths_at_its_top_Å": {"C–H, parting": 1.44}, "bader_charge_of_the_gas's_atoms_at_its_end_e": -0.59, "reaction_energy_eV": {"r²SCAN+rVV10": -3.94, "rev-vdW-DF2": -3.44, "optB88-vdW": -3.31, "spread": "0.63 eV (16%)"}, "vibrations": "calculated", "log10_prefactor_per_second_at_250_C": 13.0, "notes_on_the_results": {"doubts": ["An approximate top stands in for its transition state, so its rate is rough.", "On its path the molecule comes near its periodic image, so the values include that contact."]}}, "other_reactions": [{"equation": "Ru(EtCp)₂ → Ru(EtCp)* + EtCp*", "no_result": "DFT followed it, but its top, its product or its rate was unsound, so its values are left out. As calculated it wasn't clearly faster than those that are given, though it might be."}], "notes_on_the_results": {"doubts": ["The bound molecule comes within 2.3 Å of its periodic image, so its energy includes that contact.", "The bound molecule has a bond far longer than in the gas (Ru–C, by 114%), so it's only loosely called whole. Its binding, and the barriers that count from it, are those of a molecule that has already opened or partly come apart."]}}}, "inhibitor_on_the_clean_surfaces": {"Ru(0001)": {"whole_molecule": {"shortest_distances_Å": {"its O to the face's Ru": 2.26}, "bader_charge_of_the_bound_molecule_e": -0.05, "binding_energy_eV": {"r²SCAN+rVV10": -1.86, "rev-vdW-DF2": -1.43, "optB88-vdW": -1.58, "spread": "0.43 eV (23%)"}, "vibrations": "calculated", "desorption": {"log10_prefactor_per_second_at_250_C": 20.2, "log10_rate_constant_per_second": {"r²SCAN+rVV10": [-1.2, 2.9, 5.6], "rev-vdW-DF2": [3.9, 7.0, 9.1], "optB88-vdW": [2.1, 5.6, 7.9], "spread": [5.1, 4.1, 3.5]}}}, "fastest_reaction_by_r²SCAN+rVV10_at_250_C": {"equation": "Si(nPr)(OMe)₃ → C₆H₁₅O₃Si* + H*, by C–H scission", "doubts": ["Some of these results are doubtful; see the notes after them."], "sort": "scission of one of its C–H bonds", "lengths_at_its_top_Å": {"C–H, parting": 1.5}, "bader_charge_of_the_gas's_atoms_at_its_end_e": -0.64, "reaction_energy_eV": {"r²SCAN+rVV10": -2.33, "rev-vdW-DF2": -1.81, "optB88-vdW": -1.79, "spread": "0.54 eV (23%)"}, "vibrations": "calculated and estimated", "log10_prefactor_per_second_at_250_C": 11.0, "notes_on_the_results": {"doubts": ["By r²SCAN+rVV10 at 250 °C its H could return within a second, so its rate holds only if that H is carried off.", "Its reaction energy is that of a lower form of the product, to which no way was calculated."]}}, "other_reactions": [{"equation": "Si(nPr)(OMe)₃ → Si(nPr)(OMe)₂* + OMe*", "doubts": ["Some of these results are doubtful; see the notes after them."], "r²SCAN+rVV10": {"reaction_energy_eV": -2.34}, "notes_on_the_results": {"doubts": ["At 250 °C its product mostly falls back.", "Its reaction energy is that of a lower form of the product, to which no way was calculated."]}}]}}, "inhibitor_layers": {"Ru(0001)": {"form": "a layer of SiC₆H₁₅O₃ from Si(nPr)(OMe)₃, held by C–Ru and O–Ru bonds (Si(nPr)(OMe)₃ → SiC₆H₁₅O₃* + ½ H₂)", "molecules_in_the_cell": 3, "molecules_per_nm2": 1.9, "height_Å": 6.3, "bonds_to_the_face": {"C–Ru": {"for_each_molecule": 1.0, "mean_Å": 2.18}, "O–Ru": {"for_each_molecule": 2.0, "mean_Å": 2.29}}, "share_of_the_face_hidden_from_above": 0.91, "widest_opening_from_above_Å": 1.5, "widest_opening_with_one_missing_Å": 5.5, "energy_of_adding_the_first_eV": {"r²SCAN+rVV10": -1.76, "rev-vdW-DF2": -1.34, "optB88-vdW": -1.39, "spread": "0.42 eV (24%)"}, "loss_by_heat": {"equation": "C₆H₁₅O₃Si* → C₆H₁₄O₃Si + H*", "doubts": ["Some of these results are doubtful; see the notes after them."], "note": "In r²SCAN+rVV10 its top is crossed far faster than this, and the rate is set by the escape of what leaves.", "reaction_energy_with_the_by_product_adsorbed_eV": {"r²SCAN+rVV10": -0.1, "rev-vdW-DF2": -0.06, "optB88-vdW": 0.03, "spread": "0.13 eV (130%)"}, "reaction_energy_with_the_by_product_in_the_gas_eV": {"r²SCAN+rVV10": 2.07, "rev-vdW-DF2": 1.68, "optB88-vdW": 1.92, "spread": "0.39 eV (19%)"}, "vibrations": "calculated", "log10_rate_per_molecule_per_second": {"r²SCAN+rVV10": [-3.8, 1.1, 4.4], "rev-vdW-DF2": [1.3, 5.2, 7.8], "optB88-vdW": [-0.5, 3.7, 6.5], "spread": [5.1, 4.1, 3.4]}, "notes_on_the_results": {"doubts": ["The layer is crowded, in that its weakest molecule gains 0.7 eV less than a lone one in r²SCAN+rVV10. Any one molecule's loss can relieve that, so a fast loss may only thin the layer.", "Its molecules also rest on the face by a fully bonded N, O or S. Scissions at that atom weren't searched, so the layer may go far sooner than this."]}}}, "Ta₂O₅": {"form": "a layer of SiC₅H₁₃O₂ from Si(nPr)(OMe)₃, held by Si–O bonds, in place of some of the face's H (Si(nPr)(OMe)₃ + H* → SiC₅H₁₃O₂* + CH₄O)", "molecules_in_the_cell": 2, "molecules_per_nm2": 1.6, "height_Å": 3.6, "bonds_to_the_face": {"Si–O": {"for_each_molecule": 1.0, "mean_Å": 1.62}}, "hydrogen_bonds": {"the face's O–H to its O": {"for_each_molecule": 1.5, "mean_Å": 1.76}}, "share_of_the_face_hidden_from_above": 0.65, "widest_opening_from_above_Å": 4.7, "widest_opening_with_one_missing_Å": 7.3, "face's_protons_left_in_the_cell": {"O–H": 4}, "energy_of_adding_the_first_eV": {"r²SCAN+rVV10": -1.3, "rev-vdW-DF2": -1.21, "optB88-vdW": -1.46, "HSE06-D3(BJ)": -1.56, "ωB97M-V": -1.37, "spread": "0.35 eV (27%)"}, "loss_by_heat": {"equation": "C₅H₁₃O₃Si* + H* → C₅H₁₄O₃Si", "doubts": ["Some of these results are doubtful; see the notes after them."], "vibrations": "calculated", "log10_rate_per_molecule_per_second": {"r²SCAN+rVV10": [-6.1, -1.2, 1.2], "rev-vdW-DF2": [-3.9, -0.8, 1.3], "optB88-vdW": [-8.3, -2.7, 0.9], "HSE06-D3(BJ)": [-8.2, -2.8, -0.2], "ωB97M-V": [-7.8, -2.3, 0.9], "spread": [4.4, 2.0, 1.5]}, "notes_on_the_results": {"doubts": ["A stretch of its way has no located saddle, and a higher one may lie there.", "The layer is crowded, in that its weakest molecule gains 0.3 eV less than a lone one in r²SCAN+rVV10. Any one molecule's loss can relieve that, so a fast loss may only thin the layer."]}}, "loss_by_H₂": {"equation": "C₅H₁₃O₃Si* + H₂ → C₅H₁₄O₃Si + H*", "doubts": ["Some of these results are doubtful; see the notes after them."], "note": "In r²SCAN+rVV10 its top is crossed far faster than this, and the rate is set by the escape of what leaves.", "reaction_energy_with_the_by_product_adsorbed_eV": {"r²SCAN+rVV10": 1.71, "rev-vdW-DF2": 1.7, "optB88-vdW": 1.76, "HSE06-D3(BJ)": 1.63, "ωB97M-V": 1.68, "spread": "0.13 eV (8%)"}, "vibrations": "calculated and estimated", "log10_rate_per_molecule_per_second": {"r²SCAN+rVV10": [-24.3, -17.6, -13.1], "rev-vdW-DF2": [-22.3, -16.0, -11.8], "optB88-vdW": [-27.5, -20.2, -15.2], "HSE06-D3(BJ)": [-25.5, -18.6, -13.9], "ωB97M-V": [-24.3, -17.6, -13.1], "spread": [5.2, 4.2, 3.4]}, "notes_on_the_results": {"doubts": ["The layer is crowded, in that its weakest molecule gains 0.3 eV less than a lone one in r²SCAN+rVV10. Any one molecule's loss can relieve that, so a fast loss may only thin the layer."]}}}}, "precursor_on_a_full_layer": {"Ru(0001)": {"note": "These take the layer as given, though r²SCAN+rVV10 doesn't show it to stay at 250 or 350 °C.", "cell": "1.57 nm², with 175 atoms in the slab and its layer, 2×2 k-points and a cutoff of 540 eV", "not_searched": ["The clean face's reaction Ru(EtCp)₂ → Ru(EtCp)* + EtCp* wasn't searched here."], "whole_molecule": {"shortest_distances_Å": {"its H to an inhibitor's O": 2.28}, "height_of_its_Ru_above_the_undisturbed_layer's_highest_heavy_atom_Å": 2.0, "bader_charge_of_the_bound_molecule_e": 0.0, "binding_energy_eV": {"r²SCAN+rVV10": -0.86, "rev-vdW-DF2": -0.75, "optB88-vdW": -1.08, "spread": "0.33 eV (38%)"}, "vibrations": "estimated", "desorption": {"log10_prefactor_per_second_at_250_C": 18.2, "log10_rate_constant_per_second": {"r²SCAN+rVV10": [9.4, 11.1, 12.2], "rev-vdW-DF2": [10.6, 12.1, 13.1], "optB88-vdW": [6.7, 8.9, 10.4], "spread": [3.9, 3.2, 2.7]}}}, "fastest_reaction_by_r²SCAN+rVV10_at_250_C": {"equation": "Ru(EtCp)₂ → C₁₄H₁₇Ru* + H*, by C–H scission", "doubts": ["Some of these results are doubtful; see the notes after them."], "sort": "scission of one of its C–H bonds", "lengths_at_its_top_Å": {"C–H, parting": 1.52}, "reaction_energy_eV": {"r²SCAN+rVV10": -0.17, "rev-vdW-DF2": 0.21, "optB88-vdW": 0.04, "spread": "0.38 eV (224%)"}, "vibrations": "estimated", "log10_prefactor_per_second_at_250_C": 12.6, "notes_on_the_results": {"doubts": ["By r²SCAN+rVV10 at 250 °C its H could return within a second, so its rate holds only if that H is carried off.", "Its saddle wasn't followed down to the reactants and the products."]}}, "other_reactions": [{"equation": "[C₆H₁₅O₃Si]* + Ru(EtCp)₂ → EtCp* + [C₆H₁₅O₃Si]Ru(EtCp)*, where the inhibitor's group is in square brackets", "doubts": ["Its way in between the inhibitors wasn't followed all the way from the gas, and may have a higher point."], "r²SCAN+rVV10": {"reaction_energy_eV": 2.03}, "notes_on_the_results": {"doubts": ["At 250 °C its product mostly falls back."]}}]}, "Ta₂O₅": {"note": "These take the layer as given, though r²SCAN+rVV10 doesn't show it to stay at 350 °C.", "not_searched": ["The clean face's reaction Ru(EtCp)₂ → Ru(EtCp)* + EtCp* wasn't searched here."], "whole_molecule": {"shortest_distances_Å": {"its C to the face's H": 2.45}, "height_of_its_Ru_above_the_undisturbed_layer's_highest_heavy_atom_Å": -0.3, "bader_charge_of_the_bound_molecule_e": 0.02, "binding_energy_eV": {"r²SCAN+rVV10": -0.93, "rev-vdW-DF2": -0.85, "optB88-vdW": -1.22, "HSE06-D3(BJ)": -1.04, "spread": "0.37 eV (40%)"}, "vibrations": "estimated", "desorption": {"log10_prefactor_per_second_at_250_C": 18.2, "log10_rate_constant_per_second": {"r²SCAN+rVV10": [8.5, 10.4, 11.7], "rev-vdW-DF2": [9.5, 11.2, 12.3], "optB88-vdW": [5.0, 7.6, 9.3], "HSE06-D3(BJ)": [7.2, 9.4, 10.8], "spread": [4.5, 3.6, 3.0]}}}}}, "precursor_on_a_layer_with_one_molecule_missing": {"Ru(0001)": {"note": "These take the layer as given, though r²SCAN+rVV10 doesn't show it to stay at 250 or 350 °C.", "cell": "1.57 nm², with 150 atoms in the slab and its layer, 2×2 k-points and a cutoff of 540 eV", "not_searched": ["No further reaction was searched, since in the learned potential the precursor reacts freely with the face itself."], "whole_molecule": {"shortest_distances_Å": {"its Ru to the face's Ru": 2.51}, "height_of_its_Ru_above_the_undisturbed_layer's_highest_heavy_atom_Å": -3.2, "bader_charge_of_the_bound_molecule_e": -0.33, "binding_energy_eV": {"r²SCAN+rVV10": -1.17, "rev-vdW-DF2": -0.83, "optB88-vdW": -1.13, "spread": "0.34 eV (29%)"}, "vibrations": "estimated", "desorption": {"log10_prefactor_per_second_at_250_C": 18.3, "log10_rate_constant_per_second": {"r²SCAN+rVV10": [3.7, 6.5, 8.4], "rev-vdW-DF2": [7.7, 9.7, 11.1], "optB88-vdW": [4.2, 6.9, 8.7], "spread": [4.0, 3.2, 2.7]}}}, "fastest_reaction_by_r²SCAN+rVV10_at_250_C": {"equation": "Ru(EtCp)₂ → C₁₄H₁₇Ru* + H*, by C–H scission", "sort": "scission of one of its C–H bonds", "lengths_at_its_top_Å": {"C–H, parting": 1.37}, "reaction_energy_eV": {"r²SCAN+rVV10": -1.94, "rev-vdW-DF2": -1.52, "optB88-vdW": -1.8, "spread": "0.42 eV (22%)"}, "vibrations": "estimated"}}, "Ta₂O₅": {"note": "These take the layer as given, though r²SCAN+rVV10 doesn't show it to stay at 350 °C.", "not_searched": ["The clean face's reaction Ru(EtCp)₂ → Ru(EtCp)* + EtCp* wasn't searched here."], "whole_molecule": {"shortest_distances_Å": {"its C to the face's H": 2.12}, "height_of_its_Ru_above_the_undisturbed_layer's_highest_heavy_atom_Å": 1.8, "bader_charge_of_the_bound_molecule_e": 0.07, "binding_energy_eV": {"r²SCAN+rVV10": -1.17, "rev-vdW-DF2": -1.01, "optB88-vdW": -1.34, "HSE06-D3(BJ)": -1.28, "ωB97M-V": -1.2, "spread": "0.33 eV (28%)"}, "vibrations": "estimated", "desorption": {"log10_prefactor_per_second_at_250_C": 18.2, "log10_rate_constant_per_second": {"r²SCAN+rVV10": [5.7, 8.1, 9.7], "rev-vdW-DF2": [7.5, 9.6, 10.9], "optB88-vdW": [3.6, 6.4, 8.3], "HSE06-D3(BJ)": [4.3, 7.0, 8.8], "ωB97M-V": [5.2, 7.7, 9.4], "spread": [3.9, 3.2, 2.6]}}}}}, "run_times": {"about": "Measured hours of all the calculations that this pair draws on, most of which other records share. A card is a GPU.", "programs": ["dft", "dft", "PET-MAD-S 1.6.0", "dft-python", "simple-dftd3 1.7"], "r²SCAN+rVV10": {"core_hours": 2885.99, "card_hours": 1.88}, "rev-vdW-DF2": {"core_hours": 270.24}, "optB88-vdW": {"core_hours": 283.64}, "HSE06-D3(BJ)": {"core_hours": 80.81, "card_hours": 0.18}, "ωB97M-V": {"core_hours": 211.38, "card_hours": 0.5}, "searches, and other runs": {"core_hours": 786.81, "card_hours": 0.39}}}